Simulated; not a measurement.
{"formula": "BiI3", "space_group": "R-3", "property": "relaxed structure and ground state", "method": {"name": "r²SCAN", "program": "ABINIT 10.8.3", "in_general": "The crystal is relaxed with density functional theory in ABINIT, a plane-wave PAW code, using r²SCAN, a meta-GGA functional, with spin. DFT starts from a learned potential's guess (PET-MAD or PET-OMat) where that lies near the starting structure, and from the starting structure too where the guess goes far. A few collinear magnetic orders are tried wherever a moment survives, and the relaxation keeps the starting symmetry unless such an order lowers it. All this is at 0 K, for perfectly ordered crystals, without zero-point energy, spin–orbit coupling, a Hubbard U or long-range dispersion forces. ABINIT's PAW files are the JTH set, which was made with PBE.", "caveats": ["Spin–orbit coupling, which is left out, may narrow this gap. In our tests on 266 insulators with bismuth, pooled over methods from PBE and r²SCAN to hybrids and G₀W₀, it took 0.45 eV off the gap in the median, and up to 1.7."]}, "structure": {"cell": {"a": 7.702, "c": 21.686}, "sites": [["Bi", "6c", 0, 0, 0.1667], ["I", "18f", 0.0129, 0.3349, 0.9167]], "relaxed_in": "r²SCAN", "starting_structure": "a measured one from the Crystallography Open Database", "before_relaxation": {"space_group": "R-3", "cell": {"a": 7.516, "c": 20.718}, "sites": [["Bi", "6c", 0, 0, 0.1667], ["I", "18f", 0.002, 0.3415, 0.9195]]}}, "values": {"volume_Å3_per_atom": 46.42, "density_g_per_cm3": 5.27, "formation_energy_eV_per_atom": -0.542, "band_gap_eV": 2.81, "least_direct_gap_eV": 2.85, "magnetic_order": "none"}, "measured": ["Measured at an unlisted temperature: a = 7.516 Å and c = 20.718 Å (Zeitschrift für Kristallographie 123, 67, 1966; COD 8104287). The relaxed volume is 9.9% larger. In the measured cell, the relaxed fractional coordinates put every atom within 0.13 Å of its measured place."], "notes_on_the_results": {"notes": ["Relaxed BiI₃: space group R-3, 8 atoms in the primitive cell, 46.42 Å³ per atom, 5.27 g/cm³", "Neighbours: Bi has 6 I (3 at 3.10 and 3 at 3.11 Å) [BiI₆ octahedron]. I has 2 Bi at 3.10 and 3.11 Å (92° apart).", "The strongest bonds, judged by their lengths, form layers, and the shortest contact between those is I–I at 4.41 Å.", "Formation energy: −0.542 eV per atom, from rhombohedral Bi (space group R-3m) and solid I₂ (space group Cmce).", "Magnetism: no moments survive from a start with parallel spins.", "Band gap (r²SCAN): 2.81 eV, indirect, from a point near k = (0.11, 0.11, 0.83) to the zone-boundary point k = (0, 0, 1.5). At their nearest, the two edges' k-points lie 0.26 Å⁻¹ apart. The least direct gap is 2.85 eV, at a point near k = (0, 0, 1.17). Spin–orbit coupling, which is left out, may narrow this gap. In our tests on 266 insulators with bismuth, pooled over methods from PBE and r²SCAN to hybrids and G₀W₀, it took 0.45 eV off the gap in the median, and up to 1.7. Here k is in the reciprocal axes of the conventional cell."]}, "run_times": {"this_calculation": ["ABINIT, r²SCAN single point (8 atoms, 16 k-points, spin-polarised, light settings): 2.8 min on 16 vCPUs (AMD EPYC).", "The learned potential PET-OMat, finite-difference Hessian to precondition DFT's relaxation, 2 runs (8 atoms): 12 s each on 4 vCPUs.", "ABINIT, r²SCAN relaxation, 2 runs (8 atoms, 3 steps): 6.1 min (16 k-points) and 12 min (4×4×4 k-mesh) on 16 vCPUs (AMD EPYC).", "ABINIT, r²SCAN single point with band energies (8 atoms, 3×3×3 k-mesh, bands at 88 k-points): 7.0 min on 16 vCPUs (AMD EPYC).", "Together these used 7.5 vCPU-hours."]}}